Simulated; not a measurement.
{"series": "the step X–H → H in one of that atom's back bonds (X is the site's own atom), at the dangling bonds in a stack of SiO₂ on relaxed Si₀.₅Ge₀.₅(001)", "what_changes": "the site", "about": "These values are gathered from the members' own records, and the series may have further members that aren't given here. A pair of members is compared in the methods that have both. The methods disagree on it if two put it in opposite orders, each by more than any stated margin, and it's otherwise too close to tell if one is within that margin. Signs are counted likewise. A percentage is null where the mean size is within the margin. Agreement between methods doesn't show that they're right.", "quantities": [{"quantity": "the barrier from the start, in eV", "methods_and_checks": ["Plane-wave PAW DFT, with waves that fade out about a cutoff of 510 eV and end at 561, the one k-point (¼, ¼, ¼) and 0.01 eV of Gaussian smearing. A learned potential proposed each route, and r²SCAN and HSE06 each relaxed its ends and its elastic band, unless a member's note says otherwise. The other hybrids are single points on HSE06's path, and the other functionals on r²SCAN's. Each member has its own lowest route, so the partner atoms can differ, as well as what the series changes. A route has a start and an end. Each is this route's own local minimum, with the reactants or the products side by side, and their lowest form can lie well under it. Against 10 measured activation energies of H₂'s reaction with dangling bonds and of the H's loss, with zero-point terms, HSE06 was 0.35 eV off on average (16% of their size). That missed our marks, but beat predicting no change between like cases. The others' mean misses were: HISS 0.36 eV (17%), r²SCAN 0.39 eV (18%). At the Si and Ge of a channel, its barriers counted from H₂ in the gas were on average 0.33 eV too low (21%), and its energies to free an H atom 0.48 eV too high (18%). Some of the measured barriers count from H₂ dissolved in the oxide, which could move that first error by 0.1 eV (6%) either way. Those are all in Si, SiGe, SiC or SiO₂, and no other material's, passivant's or step's energy was checked."], "members": [{"member": "a dangling bond on Ge, backed by two Si and one Ge, at H106, 0.9 Å into the Si₀.₅Ge₀.₅ from interface 1, relaxed Si₀.₅Ge₀.₅(001) under SiO₂", "note": "In r²SCAN another route's end, with the products placed otherwise, lies 0.52 eV under this one's, so the barrier from there is that much higher. The two paths differ in whether Ge91–Ge102 changes, so some of the functionals' spread may come from that.", "HSE06": 1.63, "HISS": 1.8, "r²SCAN": 1.56, "RPBE": 1.44}, {"member": "a dangling bond on Ge, backed by two Si and one Ge, at H112, 0.5 Å into the Si₀.₅Ge₀.₅ from interface 2, relaxed Si₀.₅Ge₀.₅(001) under SiO₂", "note": "In r²SCAN another route's end, with the products placed otherwise, lies 0.49 eV under this one's, so the barrier from there is that much higher.", "HSE06": 1.49, "HISS": 1.66, "r²SCAN": 1.41, "RPBE": 1.29}], "agreement": {"margin": 0.05, "all methods": {"on_each_member's_sign": {"agree": 2, "disagree": 0}, "on_each_pair's_order": {"agree": 1, "disagree": 0}}, "HISS against HSE06": {"on_each_member's_sign": {"agree": 2, "disagree": 0}, "on_each_pair's_order": {"agree": 1, "disagree": 0}, "mean_difference": 0.17, "mean_absolute_difference_as_percent_of_the_mean_size": 10.9, "mean_absolute_difference_in_changes_between_members_as_percent_of_their_mean_size": 0.0}, "r²SCAN against HSE06": {"on_each_member's_sign": {"agree": 2, "disagree": 0}, "on_each_pair's_order": {"agree": 1, "disagree": 0}, "mean_difference": -0.075, "mean_absolute_difference_as_percent_of_the_mean_size": 4.8, "mean_absolute_difference_in_changes_between_members_as_percent_of_their_mean_size": 7.1}, "RPBE against HSE06": {"on_each_member's_sign": {"agree": 2, "disagree": 0}, "on_each_pair's_order": {"agree": 1, "disagree": 0}, "mean_difference": -0.195, "mean_absolute_difference_as_percent_of_the_mean_size": 12.5, "mean_absolute_difference_in_changes_between_members_as_percent_of_their_mean_size": 7.1}}}, {"quantity": "the reverse barrier, in eV", "methods_and_checks": ["Plane-wave PAW DFT, with waves that fade out about a cutoff of 510 eV and end at 561, the one k-point (¼, ¼, ¼) and 0.01 eV of Gaussian smearing. A learned potential proposed each route, and r²SCAN and HSE06 each relaxed its ends and its elastic band, unless a member's note says otherwise. The other hybrids are single points on HSE06's path, and the other functionals on r²SCAN's. Each member has its own lowest route, so the partner atoms can differ, as well as what the series changes. A route has a start and an end. Each is this route's own local minimum, with the reactants or the products side by side, and their lowest form can lie well under it. Against 10 measured activation energies of H₂'s reaction with dangling bonds and of the H's loss, with zero-point terms, HSE06 was 0.35 eV off on average (16% of their size). That missed our marks, but beat predicting no change between like cases. The others' mean misses were: HISS 0.36 eV (17%), r²SCAN 0.39 eV (18%). At the Si and Ge of a channel, its barriers counted from H₂ in the gas were on average 0.33 eV too low (21%), and its energies to free an H atom 0.48 eV too high (18%). Some of the measured barriers count from H₂ dissolved in the oxide, which could move that first error by 0.1 eV (6%) either way. Those are all in Si, SiGe, SiC or SiO₂, and no other material's, passivant's or step's energy was checked."], "members": [{"member": "a dangling bond on Ge, backed by two Si and one Ge, at H106, 0.9 Å into the Si₀.₅Ge₀.₅ from interface 1, relaxed Si₀.₅Ge₀.₅(001) under SiO₂", "note": "In r²SCAN another route's end, with the products placed otherwise, lies 0.52 eV under this one's, so the barrier from there is that much higher. The two paths differ in whether Ge91–Ge102 changes, so some of the functionals' spread may come from that.", "HSE06": 0.22, "HISS": 0.22, "r²SCAN": 0.17, "RPBE": 0.19}, {"member": "a dangling bond on Ge, backed by two Si and one Ge, at H112, 0.5 Å into the Si₀.₅Ge₀.₅ from interface 2, relaxed Si₀.₅Ge₀.₅(001) under SiO₂", "note": "In r²SCAN another route's end, with the products placed otherwise, lies 0.49 eV under this one's, so the barrier from there is that much higher.", "HSE06": 0.07, "HISS": 0.1, "r²SCAN": 0.05, "RPBE": 0.07}], "agreement": {"margin": 0.05, "all methods": {"on_each_member's_sign": {"agree": 1, "disagree": 0, "too_close_to_tell": 1}, "on_each_pair's_order": {"agree": 1, "disagree": 0}}, "HISS against HSE06": {"on_each_member's_sign": {"agree": 2, "disagree": 0}, "on_each_pair's_order": {"agree": 1, "disagree": 0}, "mean_difference": 0.015, "mean_absolute_difference_as_percent_of_the_mean_size": 10.3, "mean_absolute_difference_in_changes_between_members_as_percent_of_their_mean_size": 20.0}, "r²SCAN against HSE06": {"on_each_member's_sign": {"agree": 1, "disagree": 0, "too_close_to_tell": 1}, "on_each_pair's_order": {"agree": 1, "disagree": 0}, "mean_difference": -0.035, "mean_absolute_difference_as_percent_of_the_mean_size": 24.1, "mean_absolute_difference_in_changes_between_members_as_percent_of_their_mean_size": 20.0}, "RPBE against HSE06": {"on_each_member's_sign": {"agree": 2, "disagree": 0}, "on_each_pair's_order": {"agree": 1, "disagree": 0}, "mean_difference": -0.015, "mean_absolute_difference_as_percent_of_the_mean_size": 10.3, "mean_absolute_difference_in_changes_between_members_as_percent_of_their_mean_size": 20.0}}}, {"quantity": "the reaction energy, in eV", "methods_and_checks": ["Plane-wave PAW DFT, with waves that fade out about a cutoff of 510 eV and end at 561, the one k-point (¼, ¼, ¼) and 0.01 eV of Gaussian smearing. A learned potential proposed each route, and r²SCAN and HSE06 each relaxed its ends and its elastic band, unless a member's note says otherwise. The other hybrids are single points on HSE06's path, and the other functionals on r²SCAN's. Each member has its own lowest route, so the partner atoms can differ, as well as what the series changes. A route has a start and an end. Each is this route's own local minimum, with the reactants or the products side by side, and their lowest form can lie well under it. Against 10 measured activation energies of H₂'s reaction with dangling bonds and of the H's loss, with zero-point terms, HSE06 was 0.35 eV off on average (16% of their size). That missed our marks, but beat predicting no change between like cases. The others' mean misses were: HISS 0.36 eV (17%), r²SCAN 0.39 eV (18%). At the Si and Ge of a channel, its barriers counted from H₂ in the gas were on average 0.33 eV too low (21%), and its energies to free an H atom 0.48 eV too high (18%). Some of the measured barriers count from H₂ dissolved in the oxide, which could move that first error by 0.1 eV (6%) either way. Those are all in Si, SiGe, SiC or SiO₂, and no other material's, passivant's or step's energy was checked."], "members": [{"member": "a dangling bond on Ge, backed by two Si and one Ge, at H106, 0.9 Å into the Si₀.₅Ge₀.₅ from interface 1, relaxed Si₀.₅Ge₀.₅(001) under SiO₂", "note": "In r²SCAN another route's end, with the products placed otherwise, lies 0.52 eV under this one's, so the barrier from there is that much higher. The two paths differ in whether Ge91–Ge102 changes, so some of the functionals' spread may come from that.", "HSE06": 1.42, "HISS": 1.59, "r²SCAN": 1.4, "RPBE": 1.25}, {"member": "a dangling bond on Ge, backed by two Si and one Ge, at H112, 0.5 Å into the Si₀.₅Ge₀.₅ from interface 2, relaxed Si₀.₅Ge₀.₅(001) under SiO₂", "note": "In r²SCAN another route's end, with the products placed otherwise, lies 0.49 eV under this one's, so the barrier from there is that much higher.", "HSE06": 1.41, "HISS": 1.56, "r²SCAN": 1.36, "RPBE": 1.22}], "agreement": {"margin": 0.05, "all methods": {"on_each_member's_sign": {"agree": 2, "disagree": 0}, "on_each_pair's_order": {"agree": 0, "disagree": 0, "too_close_to_tell": 1}}, "HISS against HSE06": {"on_each_member's_sign": {"agree": 2, "disagree": 0}, "on_each_pair's_order": {"agree": 0, "disagree": 0, "too_close_to_tell": 1}, "mean_difference": 0.16, "mean_absolute_difference_as_percent_of_the_mean_size": 11.3, "mean_absolute_difference_in_changes_between_members_as_percent_of_their_mean_size": null}, "r²SCAN against HSE06": {"on_each_member's_sign": {"agree": 2, "disagree": 0}, "on_each_pair's_order": {"agree": 0, "disagree": 0, "too_close_to_tell": 1}, "mean_difference": -0.035, "mean_absolute_difference_as_percent_of_the_mean_size": 2.5, "mean_absolute_difference_in_changes_between_members_as_percent_of_their_mean_size": null}, "RPBE against HSE06": {"on_each_member's_sign": {"agree": 2, "disagree": 0}, "on_each_pair's_order": {"agree": 0, "disagree": 0, "too_close_to_tell": 1}, "mean_difference": -0.18, "mean_absolute_difference_as_percent_of_the_mean_size": 12.7, "mean_absolute_difference_in_changes_between_members_as_percent_of_their_mean_size": null}}}, {"quantity": "the top's height over the separated reactants, with the site neutral, any molecule in the gas and any carrier at the band edge of Si₀.₅Ge₀.₅, in eV", "methods_and_checks": ["Plane-wave PAW DFT, with waves that fade out about a cutoff of 510 eV and end at 561, the one k-point (¼, ¼, ¼) and 0.01 eV of Gaussian smearing. A learned potential proposed each route, and r²SCAN and HSE06 each relaxed its ends and its elastic band, unless a member's note says otherwise. The other hybrids are single points on HSE06's path, and the other functionals on r²SCAN's. Each member has its own lowest route, so the partner atoms can differ, as well as what the series changes. A route has a start and an end. Each is this route's own local minimum, with the reactants or the products side by side, and their lowest form can lie well under it. Against 10 measured activation energies of H₂'s reaction with dangling bonds and of the H's loss, with zero-point terms, HSE06 was 0.35 eV off on average (16% of their size). That missed our marks, but beat predicting no change between like cases. The others' mean misses were: HISS 0.36 eV (17%), r²SCAN 0.39 eV (18%). At the Si and Ge of a channel, its barriers counted from H₂ in the gas were on average 0.33 eV too low (21%), and its energies to free an H atom 0.48 eV too high (18%). Some of the measured barriers count from H₂ dissolved in the oxide, which could move that first error by 0.1 eV (6%) either way. Those are all in Si, SiGe, SiC or SiO₂, and no other material's, passivant's or step's energy was checked."], "members": [{"member": "a dangling bond on Ge, backed by two Si and one Ge, at H106, 0.9 Å into the Si₀.₅Ge₀.₅ from interface 1, relaxed Si₀.₅Ge₀.₅(001) under SiO₂", "note": "In r²SCAN another route's end, with the products placed otherwise, lies 0.52 eV under this one's, so the barrier from there is that much higher. The two paths differ in whether Ge91–Ge102 changes, so some of the functionals' spread may come from that.", "HSE06": 1.63, "HISS": 1.8, "r²SCAN": 1.56, "RPBE": 1.44}, {"member": "a dangling bond on Ge, backed by two Si and one Ge, at H112, 0.5 Å into the Si₀.₅Ge₀.₅ from interface 2, relaxed Si₀.₅Ge₀.₅(001) under SiO₂", "note": "In r²SCAN another route's end, with the products placed otherwise, lies 0.49 eV under this one's, so the barrier from there is that much higher.", "HSE06": 1.49, "HISS": 1.65, "r²SCAN": 1.41, "RPBE": 1.29}], "agreement": {"margin": 0.05, "all methods": {"on_each_member's_sign": {"agree": 2, "disagree": 0}, "on_each_pair's_order": {"agree": 1, "disagree": 0}}, "HISS against HSE06": {"on_each_member's_sign": {"agree": 2, "disagree": 0}, "on_each_pair's_order": {"agree": 1, "disagree": 0}, "mean_difference": 0.165, "mean_absolute_difference_as_percent_of_the_mean_size": 10.6, "mean_absolute_difference_in_changes_between_members_as_percent_of_their_mean_size": 7.1}, "r²SCAN against HSE06": {"on_each_member's_sign": {"agree": 2, "disagree": 0}, "on_each_pair's_order": {"agree": 1, "disagree": 0}, "mean_difference": -0.075, "mean_absolute_difference_as_percent_of_the_mean_size": 4.8, "mean_absolute_difference_in_changes_between_members_as_percent_of_their_mean_size": 7.1}, "RPBE against HSE06": {"on_each_member's_sign": {"agree": 2, "disagree": 0}, "on_each_pair's_order": {"agree": 1, "disagree": 0}, "mean_difference": -0.195, "mean_absolute_difference_as_percent_of_the_mean_size": 12.5, "mean_absolute_difference_in_changes_between_members_as_percent_of_their_mean_size": 7.1}}}]}